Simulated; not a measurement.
{"formula": "Ti2O3F", "space_group": "Pnnm", "property": "electric field gradients and quadrupole couplings", "method": {"name": "r²SCAN+U (U = 1.4 eV on Ti)", "program": "dft", "known_error": "In our tests on 74 crystals, none a known magnet or with a U, 83 quadrupole couplings lay typically 10% from the measured ones, but small ones can be far off, and in four salts with nearly degenerate d orbitals Fe's Mössbauer splittings were mostly 1.6 to 3 times too large."}, "notes": ["The gradients are for atoms at rest. Vzz is the tensor's principal value of largest size. A coupling is the size of eQVzz/h, for the isotope's tabulated quadrupole moment Q (Stone, IAEA, INDC(NDS)-0833, 2021). A site's number counts its element's sites in the structure's order.", "The gradients are those of the magnetic state, whose order, uneven filling of the orbitals or slight distortion can give a site a gradient or an asymmetry that the structure's symmetry forbids. Where it makes a site's atoms differ, the largest is given. An NQR line leaves out the hyperfine field of that order, which would split it.", "The remaining notes are on the crystal's structure and ground state.", "r²SCAN+U can choose the wrong magnetic order, or give one to a crystal that really has none."], "caution": "The crystal's structure or ground state is in some doubt; see the notes after the results.", "values": {"sites": {"Ti": {"Vzz_1e21_V_per_m2": 1.42, "asymmetry": 0.54, "Vzz_axis": "along its bonds to F and O", "isotope": "49Ti", "quadrupole_coupling_size_MHz": 8.48, "highest_NQR_line_MHz": 1.76}, "O1": {"Vzz_1e21_V_per_m2": -5.05, "asymmetry": 0.07, "isotope": "17O", "quadrupole_coupling_size_MHz": 3.13, "highest_NQR_line_MHz": 0.937}, "O2": {"Vzz_1e21_V_per_m2": -3.14, "asymmetry": 0.26, "isotope": "17O", "quadrupole_coupling_size_MHz": 1.94, "highest_NQR_line_MHz": 0.575}, "F": {"Vzz_1e21_V_per_m2": 9.03, "asymmetry": 0.04}}}, "structure": {"cell": {"a": 4.742, "b": 9.047, "c": 2.959}, "sites": [["Ti", "4g", 0.3378, 0.3688, 0], ["O", "2a", 0, 0, 0], ["O", "4g", 0.3516, 0.7604, 0], ["F", "2c", 0, 0.5, 0]], "relaxed_in": "r²SCAN+U (U = 1.4 eV on Ti)", "starting_structure": "a calculated one from the Alexandria database"}, "ground_state": {"method": "r²SCAN+U", "program": "dft", "energy_above_hull_meV_per_atom": 22, "magnetic_order": "antiferromagnetic"}, "notes_on_the_results": {"notes": ["The remaining notes are on the crystal's structure and ground state.", "Where a spin is spread over several atoms, as here, the gap in r²SCAN+U was mostly from a tenth to nearly all of HSE06's in our tests."]}, "run_times": {"this_property": ["r²SCAN+U single point with electric field gradients (24 atoms, 150 k-points, spin-polarised): 29 s on 16 vCPUs (AMD EPYC)."]}}